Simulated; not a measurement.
{"formula": "V7Os", "space_group": "I4/mmm", "property": "Bader charges", "method": {"name": "r²SCAN, with Bader's analysis of the density", "program": "our DFT code", "known_error": "In our tests on over 100 crystals, our DFT code's and VASP's mean charges of an element differed by 0.01 e in the median, and by about 0.3 e at most, in perchlorates, where our DFT code's match a calculation with all the electrons."}, "notes": ["Sites are numbered by element in the order of the structure's list, and are given only where an element's atoms differ by 0.05 e or more.", "A Bader charge is not an oxidation state: in a salt it's usually smaller, and in an alloy it also counts how the atoms share the space.", "Our own script averages the atoms' charges, and gives any maximum of the density on a bond between two like atoms of a non-metal or metalloid to those atoms.", "Electrons between the atoms, as in an electride, count as an atom's unless the density has a maximum there.", "The values leave out spin–orbit coupling."], "caution": "The crystal's structure or ground state is in some doubt; see the notes after the results.", "values": {"mean_charges_e": {"V": 0.32, "Os": -2.22}, "charges_of_unlike_sites_e": {"V1": 0.44, "V2": 0.08, "V3": 0.4}, "mean_basin_volumes_Å3": {"V": 12.0, "Os": 22.2}}, "structure": {"cell": {"a": 4.219, "c": 11.898}, "sites": [["V", "2a", 0, 0, 0], ["V", "4e", 0, 0, 0.2462], ["V", "8g", 0, 0.5, 0.1251], ["Os", "2b", 0, 0, 0.5]], "relaxed_in": "r²SCAN", "starting_structure": "a calculated one from the Alexandria database"}, "ground_state": {"method": "r²SCAN", "program": "our DFT code", "energy_above_hull_meV_per_atom": 0, "magnetic_order": "antiferromagnetic", "kind_of_order_is_decided_in_this_method": false}, "notes_on_the_results": {"notes": ["The remaining notes are on the crystal's structure and ground state.", "The magnetic order is undecided, since the lowest states are too close to rank with confidence. DFT often gives a metal weak moments that the real one lacks, so this one's may not be real."]}, "run_times": {"this_property": ["Our DFT code, r²SCAN single point with Bader charges (16 atoms, 432 k-points, spin-polarised): 62 s on 16 vCPUs (Intel Xeon)."]}}